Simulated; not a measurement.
{"formula": "RuGe2", "space_group": "C2/m", "property": "relaxed structure and formation energy", "method": {"name": "r²SCAN", "program": "dft", "known_error": "On alloys and other crystals with few anions or none in our tests, it missed measured formation enthalpies by 0.05 eV per atom and volumes by 1.5% on average. Its competing phases and elements may have used one too. Put on one zero, their energies agreed within 0.13 meV per atom in nine of ten, but about one magnetic run in fifty ended in another state."}, "notes": ["A learned potential took the relaxation's first steps, and DFT finished it. No distortion of lower symmetry was looked for, except any that an order of spins or orbitals brings, so the crystal may be unstable against one.", "The hull is built from a list of measured and predicted phases of these elements, in the same method. Most of those were relaxed by a learned potential and then loosely by DFT, which in a few left the potential's cell as it was.", "In our tests the cohesive energies of 22 transition metals missed by 0.4 eV per atom on average, and a compound carries its elements' errors in proportion.", "A label such as Ge1 counts that element's sites, in the structure's order.", "The formation energy is relative to hcp Ru and diamond Ge."], "caution": "Some of these results are doubtful; see the notes after them.", "structure": {"cell": {"a": 8.999, "b": 3.091, "c": 7.681, "beta": 119.05}, "sites": [["Ru", "4i", 0.1529, 0, 0.2001], ["Ge", "4i", 0.1462, 0, 0.5361], ["Ge", "4i", 0.3974, 0, 0.1064]], "relaxed_in": "r²SCAN", "before_relaxation": {"source": "a calculated one, made by putting other elements into a structure from the Materials Project or the Crystallography Open Database and relaxing it with the learned potential PET-OMat", "space_group": "C2/m", "cell": {"a": 9.063, "b": 3.137, "c": 7.66, "beta": 118.92}, "sites": [["Ru", "4i", 0.1512, 0, 0.1972], ["Ge", "4i", 0.1472, 0, 0.5388], ["Ge", "4i", 0.3986, 0, 0.1097]]}}, "values": {"formation_energy_eV_per_atom": -0.226, "energy_above_hull_meV_per_atom": 46, "cohesive_energy_eV_per_atom": 4.91, "band_gap_eV": 0.0, "states_at_fermi_level_per_eV_per_atom": 0.16, "unenhanced_sommerfeld_coefficient_mJ_per_K2_per_mol_of_atoms": 0.38, "density_g_per_cm3": 8.76, "volume_Å3_per_atom": 15.56, "magnetic_order": "none", "dimensions_of_bonding": 3, "is_polar": false, "nearest_neighbours_Å": {"Ge–Ge": 2.41, "Ru–Ge": 2.49}, "neighbours": {"Ru": "8 Ge at 2.49 to 2.66 Å and 3 Ru (1 at 2.97 and 2 at 3.09 Å)", "Ge1": "3 Ge (1 at 2.41 and 2 at 2.68 Å) and 3 Ru (2 at 2.49 and 1 at 2.61 Å)", "Ge2": "5 Ru (2 at 2.57, 1 at 2.63 and 2 at 2.66 Å) and 5 Ge (2 at 2.81, 1 at 3.00 and 2 at 3.09 Å)"}, "lowest_mixture_of_other_formulas": [{"formula": "Ru2Ge3", "space_group": "Pbcn", "share_of_atoms": 0.833, "formation_energy_eV_per_atom": -0.326, "structure_is_from": "the Materials Project"}, {"formula": "Ge", "share_of_atoms": 0.167}], "energy_above_that_mixture_meV_per_atom": 46}, "notes_on_the_results": {"notes": ["The states at the Fermi level are averaged over about 0.1 eV. Its bands overlap so little that this average may be what gives it most of them, so they and the Sommerfeld coefficient are only rough.", "Learned potentials relaxed some other structures of this formula and put them higher, and DFT didn't calculate them. The nearest are in space groups Cmce and I4/mcm, and are estimated to lie about 70 and 120 meV per atom higher.", "The relaxed crystal is itself among the listed phases, one built by analogy with a form of OsGe₂.", "No lower state came from starting with parallel spins.", "It has no gap, as the valence and conduction bands overlap, by at least 0.20 eV.", "Its bands, in r²SCAN, touch or overlap only slightly, and that functional can close a real gap."]}, "run_times": {"relaxation_and_ground_state": ["The learned potential PET-MAD, first guess at the structure, which DFT may not use (6 atoms): 10 s on 4 vCPUs (Intel Xeon).", "r²SCAN single point, 5 runs (6 atoms): from 8 s (108 k-points, spin-polarised) to 21 s (1,080 k-points) on 4 vCPUs (AMD EPYC), summing to 66 s.", "r²SCAN relaxation (6 atoms, 432 k-points, 7 steps): 9 s on 16 vCPUs (AMD EPYC).", "r²SCAN single point with band energies, 2 runs (6 atoms, 525 k-points): 8 s (bands at 637 k-points) and 17 s (bands at 2,242 k-points) on 16 vCPUs (AMD EPYC).", "r²SCAN single point with band energies, 2 runs (6 atoms, 525 k-points): 8 s (bands at 30 k-points) and 12 s (bands at 53 k-points) on 4 vCPUs (AMD EPYC).", "Together these used 15 vCPU-minutes."]}}